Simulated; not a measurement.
{"formula": "Mn5Ga", "space_group": "Cmmm", "property": "orbital make-up of the electronic states", "method": {"name": "r²SCAN, with Löwdin's projections of the states", "program": "our DFT code", "known_error": "In our tests on 61 crystals, our DFT code and VASP agreed within 0.05 eV on a centre and 1 point on a share nine times in ten, but another choice of orbitals often changes a share by 10 to 60% of itself, and typically moves a centre by 0.1 eV, or by 0.3 for an early metal's d and 0.7 for a metal's p."}, "notes": ["Our DFT code projects the states on free atoms' orbitals, made orthogonal by Löwdin's method, and our own script averages over energy, so counts and shares are approximate.", "A shell's centre is the mean energy of the middle 80% of its filled states, over all its element's atoms, and its marks are the means around their 10% and 90% points. Its count includes its share of the bonds, so a formally empty shell has one too.", "Energies are from the Fermi level, and states are counted down to −12 eV, or −17 for Ga 4s and Ga 4p. A shell may have gaps between its marks, so its centre is a mean and needn't be a level. Weight in a distant band can pull a mark far out, and the centre too.", "Densities of states are of both spins, and are converged to about 5%, except beside narrow peaks and in dips. Those at the Fermi level are averaged over about 0.1 eV, so beside a steep edge they take in its tail.", "The rest of the states lies in shells that aren't named, such as most elements' outer s, or in no orbital, as between the atoms. Most metals' empty p shells aren't projected on, so their neighbours' counts and shares take in part of that weight.", "The remaining notes are on the crystal's structure and ground state.", "r²SCAN can give a metal moments that are too large, or that the real one lacks, and can choose the wrong order.", "r²SCAN's large moments on Mn made several metals' volumes over 5% too large in our tests."], "structure": {"cell": {"a": 4.068, "b": 10.612, "c": 4.07}, "sites": [["Mn", "2a", 0, 0, 0], ["Mn", "4i", 0, 0.3345, 0], ["Mn", "4j", 0, 0.1685, 0.5], ["Ga", "2c", 0.5, 0, 0.5]], "relaxed_in": "r²SCAN", "starting_structure": "a calculated one from the Alexandria database"}, "values": {"filled_shells": {"Mn 3d": {"electrons_per_atom": 5.6, "centre_eV": -3.4, "lower_mark_eV": -4.6, "upper_mark_eV": -1.3}, "Ga 4s": {"electrons_per_atom": 1.4, "centre_eV": -7.1, "lower_mark_eV": -9.1, "upper_mark_eV": -2.2}, "Ga 4p": {"electrons_per_atom": 3.2, "centre_eV": -3.3, "lower_mark_eV": -6.1, "upper_mark_eV": -0.7}}, "states_at_the_fermi_level_per_eV_per_atom": 0.51, "mean_states_per_eV_per_atom_in_ranges_from_the_fermi_level": {"−1.5 to 0 eV": 0.56, "−0.3 to 0 eV": 0.56, "0 to 0.3 eV": 0.6, "0 to 1.5 eV": 1.05}, "shares_at_the_fermi_level_percent": {"Mn 3d": 71, "Ga 4p": 11, "Ga 4s": 1, "the rest": 17}, "states_at_the_fermi_level_per_eV_per_atom_of_its_element": {"Mn 3d": 0.43, "Ga 4s": 0.021, "Ga 4p": 0.34}}, "ground_state": {"method": "r²SCAN", "program": "our DFT code", "energy_above_hull_meV_per_atom": 16, "magnetic_order": "antiferromagnetic"}, "notes_on_the_results": {"notes": ["Within 1.5 eV of the Fermi level the density of states, per eV and atom and averaged over about 0.1 eV, is highest (1.80) at +1.45 eV. Within 1.5 eV of the Fermi level it is lowest (0.36) at −1.15 eV."]}, "run_times": {"this_property": ["Our DFT code, r²SCAN single point with density of states (12 atoms, 324 k-points, 1,792-point k-mesh for the density of states, spin-polarised): 44 s on 16 vCPUs (AMD EPYC)."]}}